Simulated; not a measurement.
{"formula": "Tm3Al2", "space_group": "P4_2/mnm", "property": "magnetic moments under pressure", "method": {"name": "r²SCAN, from cells of slightly less and more volume with the shape and atoms relaxed, at 0 K", "program": "our DFT code", "known_error": "In our tests of r²SCAN on three strongly magnetic metals, the net moment's fall with pressure was within 12% of the measured one in two of them, but three times too small in YFe₂, and in 29 crystals whose d ln m/d ln V was 1 or more, another meta-GGA found no magnetic order in half, and typically differed by a factor of two in the rest; none of those tests used our PAW files with 4f in the core."}, "notes": ["The remaining notes are on the crystal's structure and ground state.", "Tm is calculated as trivalent, with its 4f electrons held in the core, so their moment and levels are left out. Its PAW file is pslibrary's, regenerated with an added f projector that was set by agreement with VASP."], "caution": "The crystal's structure or ground state is in some doubt; see the notes after the results.", "values": {"log_moment_slope_with_log_volume": null, "hydrostatic_bulk_modulus_GPa": 67.1}, "structure": {"cell": {"a": 8.08, "c": 7.498}, "sites": [["Tm", "4d", 0, 0.5, 0.25], ["Tm", "4f", 0.1518, 0.1518, 0], ["Tm", "4g", 0.2985, 0.7015, 0], ["Al", "8j", 0.3809, 0.3809, 0.1984]], "relaxed_in": "r²SCAN", "starting_structure": "a calculated one from the Materials Project"}, "ground_state": {"method": "r²SCAN", "program": "our DFT code", "energy_above_hull_meV_per_atom": 11, "magnetic_order_without_4f_moments": "antiferromagnetic"}, "notes_on_the_results": {"notes": ["With 2% less and more volume (steps of 0.02 in ln V), and the shape and atoms relaxed, in the same magnetic order, the pressure changes by +1.39 and −1.29 GPa, which is a bulk modulus of 67.1 GPa. Each 1% of volume changes a by 0.32% and c by 0.36%.", "The remaining notes are on the crystal's structure and ground state.", "Only some starts reach its moments, and DFT often gives such a metal moments that the real one lacks, so this one's may not be real. In the real crystal, ordered 4f spins can induce such weak moments, and set their order."]}, "run_times": {"this_property": ["Our DFT code, r²SCAN relaxation in a fixed cell, 6 runs (20 atoms, 180 k-points, spin-polarised): from 3.1 min (2 steps) to 11 min (4 steps) on 16 vCPUs (AMD EPYC), summing to 33 min."]}}